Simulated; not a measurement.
{"formula": "MnVF5", "space_group": "C2/c", "property": "dielectric response", "method": {"name": "r²SCAN+U (U = 1.7 eV on Mn and 1 eV on V) finite displacements for the vibrations and the Born charges, by forces and Berry phases, and HSE06 perturbation theory for the electronic permittivity, at 0 K, in its magnetic order", "program": "dft", "known_error": "In our tests of this method on magnetic insulators in which HSE06 gave a value, most of them with a U, the electronic permittivity was typically 5% from the measured one (12 crystals, whose mean errors reached 10%), and the static one typically 7% (15, many measured at room temperature, whose mean errors reached 21%)."}, "notes": ["Perturbation theory here doesn't take r²SCAN with spin, so the electronic permittivity is HSE06's, on the same structure.", "The indices and the reflectance, at normal incidence, hold well below the gap and above the vibrations, and the polarisability is by Clausius and Mossotti's relation. A single permittivity is a mean over directions, and the single index and the reflectance follow from the mean electronic permittivity. The principal indices are listed lowest first, and the birefringence is their spread.", "Tensors have x along a and y in the plane of a and b, and a Born tensor is that of the atom at its site's listed position, with a row for each direction of the field. An element's sites are numbered in the structure's order.", "The listed frequencies are harmonic, at Γ and transverse, with each degenerate set given once. Stability away from Γ wasn't calculated.", "The remaining notes are on the crystal's structure and ground state.", "In our tests on five chlorides and bromides, the gap in r²SCAN with a U was up to 1.5 eV too narrow. We have tested no fluoride, whose gap may be several eV too narrow.", "r²SCAN+U can choose the wrong magnetic order, or give one to a crystal that really has none."], "values": {"static_permittivity": 8.56, "electronic_permittivity": 2.34, "ionic_permittivity": 6.21, "refractive_index": 1.53, "principal_refractive_indices": [1.486, 1.538, 1.566], "birefringence": 0.081, "reflectance_below_the_gap": 0.044, "electronic_polarisability_Å3_per_formula_unit": 6.86, "static_permittivity_tensor": [[7.05, 0, -1.81], [0, 9.49, 0], [-1.81, 0, 9.13]], "electronic_permittivity_tensor": [[2.41, 0, 0.1], [0, 2.37, 0], [0.1, 0, 2.26]], "born_charges_e": [{"site": "Mn", "mean": 2.52, "tensor": [[2.62, 0, 0.1], [0, 2.58, 0], [0.14, 0, 2.37]]}, {"site": "V", "mean": 3.42, "tensor": [[3.61, -0.14, 0.43], [-0.04, 3.62, 0.1], [0.38, 0.05, 3.04]]}, {"site": "F1", "mean": -1.13, "tensor": [[-0.76, 0, 0.53], [0, -1.04, 0], [0.53, 0, -1.6]]}, {"site": "F2", "mean": -1.21, "tensor": [[-0.74, -0.2, 0.16], [-0.13, -1.91, 0.2], [0.17, 0.28, -0.98]]}, {"site": "F3", "mean": -1.2, "tensor": [[-1.99, -0.12, -0.69], [-0.05, -0.68, -0.05], [-0.69, -0.07, -0.93]]}], "infrared_active_frequencies_cm-1": [82, 122, 125, 149, 163, 173, 203, 209, 217, 230, 263, 274, 304, 315, 344, 438, 478, 490, 522, 544, 584], "permittivity_that_each_adds": [1.34, 0.77, 0.59, 1.13, 0.09, 0.04, 0.03, 0.05, 0.23, 0.36, 0.0, 0.13, 0.23, 0.01, 0.01, 0.01, 0.14, 0.38, 0.14, 0.49, 0.04], "other_optical_frequencies_cm-1": [46, 59, 84, 126, 142, 171, 188, 219, 231, 245, 248, 271, 317, 459, 473, 506, 589, 605], "highest_polar_longitudinal_frequency_cm-1": 707}, "structure": {"cell": {"a": 8.726, "b": 6.284, "c": 7.536, "beta": 115.94}, "sites": [["Mn", "4e", 0, 0.4613, 0.25], ["V", "4a", 0, 0, 0], ["F", "4e", 0, 0.1075, 0.25], ["F", "8f", 0.0199, 0.2995, 0.9612], ["F", "8f", 0.2404, 0.0318, 0.6297]], "relaxed_in": "r²SCAN+U (U = 1.7 eV on Mn and 1 eV on V)", "starting_structure": "a calculated one from the Alexandria database"}, "ground_state": {"method": "r²SCAN+U", "program": "dft", "energy_above_hull_meV_per_atom": 6, "magnetic_order": "ferromagnetic"}, "notes_on_the_results": {"notes": ["Of the 6.21 that the ions add to the mean permittivity, 1.34 comes from the vibration at 82 cm⁻¹ (kinetic energy 60% F, 25% Mn and 15% V), 1.13 from that at 149 cm⁻¹ (74% F and 20% Mn) and 0.77 from that at 122 cm⁻¹ (54% F and 38% Mn). The polar vibrations' mean frequency, weighted by what each adds and taken over inverse squares, is 130 cm⁻¹.", "The lowest optical vibration's kinetic energy is 99% F, and the highest one's 97% F.", "The structure's symmetry forbids piezoelectricity.", "For comparison, the crystal was relaxed again and calculated wholly in PBEsol, with a U of 3.9 eV on Mn and 2.4 eV on V. Its volume there is 0.5% larger. Its gap on the k-mesh is then 1.59 eV. That gives a mean electronic permittivity of 2.60 and a static one of 9.24, with the lowest vibration at 50 cm⁻¹. That relaxation, and any run in PBEsol with phonons or Berry phases, count in this record's times, but not in its values."]}, "run_times": {"this_property": ["r²SCAN+U finite-difference Γ-point phonons with their ground state (14 atoms, 75 k-points, spin-polarised): 6.5 min on 16 vCPUs (Intel Xeon).", "r²SCAN+U single point with Berry-phase polarisation, 22 runs (14 atoms, 144 k-points, spin-polarised): 25 to 84 s each on 16 vCPUs (Intel Xeon), summing to 20 min.", "HSE06 single point (14 atoms, 30 k-points, spin-polarised): 3.9 min on 16 vCPUs (Intel Xeon).", "HSE06 DFPT permittivity and Born charges with their ground state (14 atoms, 30 k-points, further k-points of its own for the field's response, spin-polarised): 3.0 min on 32 vCPUs (Intel Xeon).", "PBEsol+U single point, 4 runs (14 atoms, spin-polarised): from 9 s (32 k-points, light settings) to 14 s (63 k-points) on 4 vCPUs (AMD EPYC), summing to 47 s.", "PBEsol+U single point (14 atoms, 245 k-points, spin-polarised): 12 s on 16 vCPUs (AMD EPYC).", "PBEsol+U search for the lowest filling of the orbitals, 2 runs (14 atoms, 16 k-points, spin-polarised, light settings): 6 s to 2.0 min each on 4 vCPUs (AMD EPYC).", "PBEsol+U relaxation (14 atoms, 63 k-points, spin-polarised, 5 steps): 12 s on 16 vCPUs (AMD EPYC).", "PBEsol+U single point with band energies, 3 runs (14 atoms, 245 k-points, spin-polarised): from 15 s (bands at 34 k-points) to 17 s (bands at 122 k-points) on 16 vCPUs (AMD EPYC), summing to 48 s.", "PBEsol+U DFPT Γ-point phonons, permittivity and Born charges with their ground state (14 atoms, 75 k-points, further k-points of its own for the field's response, spin-polarised): 3.2 min on 16 vCPUs (Intel Xeon).", "Together these used 11 vCPU-hours."]}}